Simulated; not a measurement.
{"formula": "Sc8Cu2Au", "space_group": "C2/m", "property": "plasma frequency and Fermi velocity", "method": {"name": "r²SCAN", "program": "The DFT code and BoltzTraP2 26.3.1", "known_error": "In our tests on 28 metals, its plasma frequencies missed the measured ones by 13% in the median and were mostly too high, most of all in the magnets Fe and FeSn, at 1.7 and 2.6 times the measured."}, "notes": ["BoltzTraP2 interpolated the bands from 774 irreducible k-points. The sums over the Fermi surface are at 300 K, without spin–orbit coupling. The plasma frequency is Drude's, unscreened. All electrons are taken to have one mean free path λ, which isn't calculated. Correlations that make electrons heavier are left out.", "These are the figures of the magnetic order that is given, and can change much with that order."], "caution": "The crystal's structure or ground state is in some doubt; see the notes after the results.", "structure": {"cell": {"a": 17.535, "b": 3.307, "c": 8.21, "beta": 102.87}, "sites": [["Sc", "4i", 0.1194, 0, 0.4788], ["Sc", "4i", 0.1951, 0, 0.8552], ["Sc", "4i", 0.3709, 0, 0.8521], ["Sc", "4i", 0.4657, 0, 0.2704], ["Cu", "4i", 0.2544, 0, 0.374], ["Au", "2a", 0, 0, 0]], "relaxed_in": "r²SCAN", "starting_structure": "a calculated one from the Alexandria database"}, "values": {"plasma_frequency_eV": 1.87, "rms_fermi_velocity_1e5_m_per_s": 2.22, "resistivity_times_mean_free_path_1e-16_ohm_m2": 36.9, "lowest_plasma_frequency_eV": 0.86, "highest_plasma_frequency_eV": 2.88, "resistivity_times_mean_free_path_along_best_axis_1e-16_ohm_m2": 18.5, "resistivity_times_mean_free_path_along_worst_axis_1e-16_ohm_m2": 99.3}, "ground_state": {"method": "r²SCAN", "program": "dft", "energy_above_hull_meV_per_atom": 118, "magnetic_order": "antiferromagnetic", "kind_of_order_is_decided_in_this_method": false}, "notes_on_the_results": {"notes": ["The plasma frequency is 2.88 eV along b, 1.20 at 4° from c and 0.86 at 4° from the normal to the bc plane, with a root mean square of 1.87. On their own k-mesh, these sums have 0.57 states per eV and atom at the Fermi level.", "The resistivity times λ is 18.5 × 10⁻¹⁶ Ω m² along b, 58.1 at 4° from c and 99.3 at 4° from the normal to the bc plane, with a harmonic mean of 36.9.", "The remaining notes are on the crystal's structure and ground state.", "The magnetic order is undecided, since the lowest states are too close to rank with confidence. DFT often gives a metal weak moments that the real one lacks, so this one's may not be real."]}, "run_times": {"this_property": ["r²SCAN single point with band energies, 6 runs (11 atoms, 400 k-points, spin-polarised): from 94 s (bands at 320 k-points) to 5.3 min (bands at 300 k-points) on 16 vCPUs, summing to 16 min.", "BoltzTraP2, band interpolation and Boltzmann transport, 3 runs (11 atoms, 20 bands): from 5 s (112 irreducible k-points) to 8 s (774 irreducible k-points) on 4 vCPUs (AMD EPYC), summing to 19 s.", "Together these used 4.2 vCPU-hours."]}}